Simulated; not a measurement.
{"formula": "Rb3Eu(PO4)2", "space_group": "P-3m1", "property": "refractive index and optical absorption", "method": {"name": "r²SCAN by independent particles, moved to HSE06's gap, without excitons, local fields, phonons or spin–orbit coupling", "program": "dft", "known_error": "We have no test on magnets, and in our tests on 54 other crystals with direct gaps over 1.2 eV, it missed the refractive index measured below the gap by 3% on average."}, "notes": ["Spin–orbit coupling, which is left out, splits a partly filled f shell, and may change the gap and this spectrum markedly.", "The onsets share the error of HSE06's gap. We have no test on trivalent europium, whose empty 4f level may set the gap, and in our tests on three chalcogenides of divalent europium, whose gaps start from 4f levels, HSE06 was 1 to 1.5 eV narrower than the measured gap.", "Coordinates of k are in the reciprocal axes of the conventional cell.", "The remaining notes are on the crystal's structure and ground state.", "r²SCAN puts Eu's filled 4f levels too high, which narrows the gap of a compound of divalent Eu or closes it, and its volume can be 5% too small. It also binds trivalent Eu too weakly, by about 0.6 eV for each Eu atom beyond its usual error, in our test against measurement.", "Beside the open 4f shell of trivalent Ce, Eu or Yb, the gap in r²SCAN usually opens at the 4f levels, and was 4 to 8 times too narrow in our tests on five oxides.", "r²SCAN can choose the wrong magnetic order, or give one to a crystal that really has none."], "caution": "Some of these results are doubtful; see the notes after them.", "structure": {"cell": {"a": 5.796, "c": 8.001}, "sites": [["Rb", "1a", 0, 0, 0], ["Rb", "2d", "1/3", "2/3", 0.2614], ["Eu", "1b", 0, 0, 0.5], ["P", "2d", "1/3", "2/3", 0.7333], ["O", "2d", "1/3", "2/3", 0.9222], ["O", "6i", 0.188, 0.812, 0.6656]], "relaxed_in": "r²SCAN", "starting_structure": "a guess, made by putting other elements into another crystal's structure, and relaxing or resizing it with learned potentials"}, "values": {"refractive_index_at_long_wavelengths": 1.66, "electronic_permittivity": 2.75, "refractive_index_at_589_nm": 1.72, "refractive_index_at_589_nm_by_polarisation": {"across c": 1.73, "along c": 1.72}, "birefringence_at_long_wavelengths": 0.003, "birefringence_at_589_nm": 0.008, "abbe_number": 7.3, "onset_of_direct_absorption_at_1_per_μm_eV": 2.89, "onset_above_band_gap_eV": 0.0, "onset_of_direct_absorption_at_10_per_μm_eV": 2.9, "direct_absorption_at_589_nm_per_μm": 0, "efficiency_of_an_ideal_solar_cell_0.5_μm_thick_by_direct_absorption_percent": 5.8}, "ground_state": {"method": "r²SCAN", "program": "dft", "energy_above_hull_meV_per_atom": 0, "magnetic_order": "ferromagnetic", "kind_of_order_is_decided_in_this_method": false}, "notes_on_the_results": {"notes": ["Every transition is moved up by 2.24 eV, which makes the least direct gap 2.89 eV, as in HSE06. That is also its band gap.", "The transition across r²SCAN's least direct gap, at a point near k = (0, 0.19, 0.35), is weak: its Kane energy 2|p|²/m is 0.01 eV, as a mean over polarisations (0.02 across c and 0.00 along c). No transition at that point up to 3.0 eV higher has a mean Kane energy of 1 eV. But absorption is strong just above that gap, so the transition across the least direct gap doesn't describe the edge.", "Up to 10 eV, the mean ε₂, smoothed by 0.1 eV, has peaks of 1.8 at 3.0 eV, 0.24 at 5.1 eV, 0.12 at 7.2 eV and 1.6 at 8.8 eV.", "Sunlight (AM1.5G) offers 2.5 mA/cm² above the band gap of 2.89 eV, of which a film 500 nm thick on a mirror, with no reflection at its front, absorbs 2.4. With only the radiative loss of a perfect absorber with that gap, a film's efficiency would be 5.8%. That is as uncertain as the absorption near the edge.", "The shift exceeds the gap that it corrects, so the strength of the absorption near the edge is uncertain. Where that absorption is strong, the index is uncertain too, even at long wavelengths. In a magnet one shift for all transitions is crude, and those within an ion's own shell, which colour many such crystals, are missing. r²SCAN misplaces the f levels of Eu, so the transitions from or to them are unreliable.", "The remaining notes are on the crystal's structure and ground state.", "Its Eu has a moment of about 6 μB, which marks it as trivalent, or nearly so. The real trivalent ion has no moment in its ground state, since its orbital moment, which is left out here, cancels its spin. r²SCAN also puts its one empty majority-spin 4f level at or just above the Fermi level, which closes any real gap or makes it far too narrow.", "The magnetic order is undecided, since the lowest states are too close to rank with confidence."]}, "run_times": {"this_property": ["HSE06 single point with band energies (14 atoms, 36 k-points, bands at 4 k-points, spin-polarised): 33 s on 16 vCPUs (AMD EPYC).", "r²SCAN single point with independent-particle optics (14 atoms, 288 k-points, 114 bands, k·p interpolation between the k-points, spin-polarised): 93 s on 16 vCPUs (Intel Xeon).", "r²SCAN single point with independent-particle optics (14 atoms, 288 k-points, 1 k-point for the optics, 32 empty bands, spin-polarised): 19 s on 16 vCPUs (AMD EPYC).", "Together these used 39 vCPU-minutes."]}}